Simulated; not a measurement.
{"formula": "Zn3In2S6", "space_group": "P3m1", "property": "the gap and the moments in a hybrid functional", "method": {"name": "a hybrid functional, starting from the crystal as relaxed in r²SCAN+rVV10", "program": "dft", "settings": {"hybrid": "B3LYP"}, "run_in": "B3LYP", "as_run": ["The DFT code calculated the crystal as relaxed in r²SCAN+rVV10, with no atom moved, in B3LYP, which has 20% exact exchange at every range, with parameters fitted to molecules."], "in_general": "Bands and any moments are made self-consistent in the hybrid from the ground state's magnetic order, with atoms held and without spin–orbit coupling. The less a crystal screens, the more exact exchange it needs. In our tests against 125 nonmagnetic solids' measured gaps, HSE06 was mostly nearer where PBE0 gave under 5 eV, which averaged 0.5 too wide. PBE0 was nearer above. Beyond 6.5 eV both fell short. The DFT code gives the levels and the moments, and our own scripts find the band edges among them."}, "notes": ["The DFT code calculated the crystal as relaxed in r²SCAN+rVV10, with no atom moved, in B3LYP, which has 20% exact exchange at every range, with parameters fitted to molecules."], "structure": {"cell": {"a": 3.859, "c": 18.157}, "sites": [["Zn", "1a", 0, 0, 0], ["Zn", "1a", 0, 0, 0.4221], ["Zn", "1b", "1/3", "2/3", 0.5892], ["In", "1b", "1/3", "2/3", 0.1845], ["In", "1c", "2/3", "1/3", 0.7957], ["S", "1a", 0, 0, 0.2401], ["S", "1a", 0, 0, 0.556], ["S", "1a", 0, 0, 0.8764], ["S", "1b", "1/3", "2/3", 0.0461], ["S", "1b", "1/3", "2/3", 0.3847], ["S", "1b", "1/3", "2/3", 0.7232]], "relaxed_in": "r²SCAN+rVV10", "starting_structure": "a calculated one from the Materials Project"}, "values": {"band_gap_by_B3LYP_in_eV": 1.03}, "notes_on_the_results": {"notes": ["Band gap (B3LYP): 1.03 eV, direct, at Γ. r²SCAN+rVV10's own gap is 0.32 eV, and direct."]}, "run_times": {"this_calculation": ["B3LYP single point (11 atoms, 98 k-points): 54 s on 16 vCPUs (Intel Xeon).", "B3LYP single point with band energies (11 atoms, 98 k-points, bands at 1 k-point): 98 s on 16 vCPUs (Intel Xeon).", "Together these used 41 vCPU-minutes."]}}